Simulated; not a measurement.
{"formula": "Mn0.25Sc0.75CoSi", "space_group": "Pnma", "property": "random alloy", "of": {"alloy": "Mn1-xScxCoSi", "x": 0.75}, "method": {"name": "r²SCAN on a special quasirandom cell of 48 atoms, at 0 K and without the entropy of mixing", "program": "The DFT code, and icet 4.0 for the arrangement", "known_error": "We have no test on such alloys, and in our tests on eight alloys of two metals, the mixing energy missed the measured or fitted one by 17 meV per atom on average, and by 48 in Cu–Au."}, "notes": ["In our tests on metals, r²SCAN made strong magnets' moments 14% too large on average, and gave moments to many that have no magnetic order, which can also shift a mixing energy.", "The cell holds only 4 Mn atoms, so it is a rough stand-in for a random alloy.", "r²SCAN puts the magnetic metals Cr, Fe and Co too low in energy beside many of their compounds, so one that has been made can seem unstable, most of all where that element is among its competing phases. In our tests, the formation energies of CoSb, Co₂P, Zr₂Co, HfCo₂, FeGe, FeSi and Cr₃Si lay about 0.1 to 0.2 eV per atom above measured ones, but those of Pt's alloys with Cr or Fe (CrPt₃, FePt, FePt₃ and Fe₃Pt) lay about as far below."], "structure": {"cell": {"a": 6.322, "b": 3.931, "c": 6.726}, "sites": [[{"Mn": 0.25, "Sc": 0.75}, "4c", -0.0072, 0.25, 0.1925], ["Co", "4c", 0.1522, 0.25, 0.5581], ["Si", "4c", 0.2933, 0.25, 0.8868]], "relaxed_in": "r²SCAN", "starting_structure": "one between the relaxed MnCoSi and ScCoSi, both begun in the structure of MnCoSi, which is a measured one from the Crystallography Open Database"}, "values": {"mixing_energy_meV_per_atom": 25.5, "interaction_parameter_eV_per_shared_site": 0.408, "formation_energy_eV_per_atom": -0.679, "net_spin_moment_μB_per_atom": null, "mean_sizes_of_spin_moments_in_atomic_spheres_μB": {"Mn": 3.69, "Sc": 0.06, "Co": 0.42}, "density_g_per_cm3": 5.34, "volume_Å3_per_atom": 13.93, "volume_above_vegards_law_percent": 0.5}, "ground_state": {"method": "r²SCAN", "program": "dft", "energy_above_hull_meV_per_atom": 30}, "notes_on_the_results": {"notes": ["Among measured and predicted phases the hull is of ScCoSi (Pnma), ScCo2Si2 (I4/mmm), Co2MnSi (Fm-3m) and ScMnSi (Pnma), and lies 5 meV per atom below the end members in this structure, from which the mixing energy is taken.", "The mixing energy takes the end members on the cell's own k-points, and would be 25.5 meV per atom with them on their usual meshes. In our tests on small cells of metals, the k-points left errors of up to 4 meV per atom in the mixing energy.", "The cell's spins were started in the antiferromagnetic order that was found for ScCoSi. Another cell, which was started in MnCoSi's order, gave a mixing energy of 26.8 meV per atom, at x = 0.75. No other start was tried, so a lower state may exist, and a real alloy's spins may be disordered. The mixing energy is taken from each end member's own lowest state, which for MnCoSi is ferromagnetic.", "ScCoSi has no spin on some or all of the sites of Mn, whose spins were started all parallel, which needn't be their own order.", "Of its spins, 6 of the 13 on Co ended reversed.", "The structure is the supercell's average, in MnCoSi's symmetry, and the atoms lie up to 0.13 Å from its sites. A learned potential took the relaxation's first steps, and DFT finished it.", "The formation energy is relative to antiferromagnetic δ-Mn (lower in r²SCAN than its usual form), hcp Sc (ferromagnetic in r²SCAN, unlike the real metal; the moments lower that metal by about 40 meV per Sc atom), ferromagnetic fcc Co (lower in r²SCAN than its usual form) and diamond Si.", "The cell's net moment of 0.35 μB per atom doesn't count as a value, since it may depend on this one arrangement, and on how its spins were started."]}, "run_times": {"this_property": ["r²SCAN single point, 13 runs (spin-polarised): from 12 s (12 atoms, 72 k-points) to 64 s (12 atoms, 600 k-points) on 4 vCPUs, summing to 7.6 min.", "r²SCAN single point, 2 runs (24 atoms, spin-polarised): 3 s (160 k-points, light settings) and 4 s (300 k-points) on one H100 GPU.", "r²SCAN relaxation (12 atoms, 280 k-points, spin-polarised, 6 steps): 15 s on 16 vCPUs (AMD EPYC).", "r²SCAN relaxation, 2 runs (12 atoms, spin-polarised): 46 s (600 k-points, 5 steps) and 84 s (280 k-points, 6 steps) on 4 vCPUs.", "r²SCAN relaxation (24 atoms, 175 k-points, spin-polarised, 6 steps): 5 s on one H100 GPU.", "r²SCAN single point, 4 runs (spin-polarised, light settings): from 2.2 min (12 atoms, 320 k-points) to 2.8 min (24 atoms, 160 k-points) on 4 vCPUs (Intel Xeon 6975P-C), summing to 10 min.", "r²SCAN single point with band energies (12 atoms, 600 k-points, bands at 256 k-points, spin-polarised): 4 s on one H100 GPU.", "r²SCAN single point with band energies (12 atoms, 600 k-points, bands at 8 k-points, spin-polarised): 47 s on 4 vCPUs (Intel Xeon 6975P-C).", "The learned potential PET-OMat, first guess at the structure, which DFT may not use (12 atoms): 13 s on 4 vCPUs (AMD EPYC).", "r²SCAN single point, 10 runs (12 atoms): from 15 s (240 k-points, light settings) to 49 s (240 k-points, spin-polarised, light settings) on 4 vCPUs (Intel Xeon), summing to 4.2 min.", "r²SCAN single point, 24 runs: from 8 s (12 atoms, 240 k-points, spin-polarised, light settings) to 12 min (60 atoms, 120 k-points, spin-polarised) on 16 vCPUs, summing to 37 min.", "r²SCAN relaxation, 7 runs (spin-polarised): from 16 s (12 atoms, 224 k-points, 5 steps) to 21 min (60 atoms, 48 k-points, 6 steps) on 16 vCPUs, summing to 39 min.", "r²SCAN single point with band energies (24 atoms, 280 k-points, bands at 208 k-points, spin-polarised): 1.7 min on 16 vCPUs (Intel Xeon).", "The learned potential PET-OMat, relaxations of the shaken end members, with the choice of their supercell, 2 runs: 25 s (60 atoms) and 25 s (48 atoms) on 4 vCPUs (AMD EPYC).", "icet and the learned potential PET-OMat, search for a special quasirandom structure, and its relaxation to start DFT from, 2 runs: 36 s (60 atoms) and 36 s (48 atoms) on 4 vCPUs (AMD EPYC).", "Together these used 23 vCPU-hours and 15 s of an H100.", "Its runs, timed or not, include those on its pure end members."]}}